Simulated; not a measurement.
{"fragment": "HCOO", "formula": "CHO2", "covered_by": "(MeCp)*, 3 in the cell, or 1.9 a nm²", "abbreviations": {"MeCp": "methylcyclopentadienyl, C6H7"}, "face": "Ir(111)", "about": "Part of a network of reactions for the thermal atomic layer deposition of Ir on itself. The slab was cut from the crystal at rev-vdW-DF2's lattice (a = 3.859 Å), and is 11.1 Å thick, with its lowest 67% of atoms held. In rev-vdW-DF2's tests of this slab with Cl, CO and an adatom, a finer k-mesh than the energies' moved an energy of adsorption by up to 0.02 eV (1.0%), a wider cell (where the site was the same) by 0.05 eV (2.3%), and more held layers by 0.06 eV (2.9%), where the percentages are of those energies' mean size.", "method": "Plane-wave PAW DFT in our DFT code. rev-vdW-DF2 made the structures and vibrations, from starts that learned potentials proposed, and r²SCAN+rVV10, optB88-vdW and RPBE are single points on those structures. optB88-vdW is close kin to rev-vdW-DF2, so their agreement shows little. RPBE has no dispersion, so it binds large fragments too weakly, to the slab and to each other. A star marks what is adsorbed. Energies are electronic, with no zero-point energy unless they say so. PET-MAD ran with D3 dispersion. The slab is Ir150, with its lowest 100 atoms held, in a cell of 1.61 nm² by 27.5 Å, with a dipole correction. Its k-mesh is 2×2 shifted for structures and 3×3 shifted for energies, which are extrapolated from a Gaussian smearing of 0.2 eV. Each energy had a search for lower electronic states. rev-vdW-DF2's also tested for a magnet, and the other methods have spin only where it found one. In a bond or a structure the slab's atoms are marked (s) and the layer's (l), and z is from the slab's highest atom under the layer alone. Atoms count as bonded within 1.22 times the sum of their covalent radii plus 0.1 Å, and hollows of different stacking aren't told apart. Wavenumbers are with the slab held still, so by the reduced mass the stretch of a bond to one of its atoms is too low, by up to about half where that atom is much the lighter. The layer is held still too, so the stretch of a heavy atom's bond to one of its light atoms can be several times too low. The layer's copies are spectators, and whatever the equation names is added to them. Every structure has that same count, which stay whole on the slab but are arranged anew, and its energy is taken against the layer alone, as its own search arranged it, which needn't be the lowest way. What is added can squeeze the spectators into the rest of a small cell, which can cost more than on a wide face at this coverage. Only a metal atom that is added, bare or in a complex, may bond to spectators, and not if one of its ligands is their like. Any other bond to one counts as another species, and so as another step. Whether such a layer would form, or last at a process's temperature, isn't tested here.", "the_layer_alone_in_rev-vdW-DF2": {"copies_by_their_bonds": {"C to 1 Ir (×5)": 3}}, "known_errors": ["Against 9 binding energies of H, O and small molecules on Ru, Rh and Ir, derived from measurements, the mean absolute error was 0.33 eV (29% of the mean size) in rev-vdW-DF2, 0.49 (43%) in r²SCAN+rVV10, 0.33 (29%) in optB88-vdW and 0.29 (25%) in RPBE. In rev-vdW-DF2, all of them were too strong. RPBE's error is mostly that of NH₃ and two alkanes, which it binds too weakly or not at all. In rev-vdW-DF2, 7 differences between them of over 0.2 eV (0.61 on average) were 25% off, and 100% had the right sign. So rev-vdW-DF2 missed our pass mark (0.2 eV and 25%, with differences under 50% off and 85% right in sign). Trends between faces are barely tested. No measured case had a halogen, a precursor or a large ligand, or was on Mo or a compound.", "That check is of clean faces. Among spectators only two values were checked, water's binding among O on Ru and CO's barrier to burning among O on Rh (with 0.44 of a layer, against the measured 0.5), and the mean absolute error was 0.18 eV (20% of the mean size) in rev-vdW-DF2, 0.33 (37%) in r²SCAN+rVV10, 0.18 (21%) in optB88-vdW and 0.27 (30%) in RPBE. These are too few for a pass.", "A lower arrangement may exist. A fragment that is no step's reactant has seldom had such a start.", "Of 161 random states and tops on covered faces, a search twice as long from another seed found one lower by over 0.1 eV for 29 (18%), by 1.12 eV at most, and only a higher one for 25. It found one for 1 of the 2 that had none.", "In 14 random cases with no spin in the narrower cells, VASP's r²SCAN+rVV10 gave the saddles' heights over their two ends within 0.008 eV of this program's on average (1.0% of their mean size), and 0.04 eV at worst."], "search": "The learned potential PET-MAD relaxed 69 starts, and then 32 changes to the lowest. Some were set aside, as it bonded to a spectator (6 starts). Another learned potential relaxed the lowest again. DFT relaxed 4 of the proposed structures.", "reaction": "2 H2O(g) + CH4(g) → HCOO* + 3.5 H2(g)", "its_energy_eV": {"covered": {"rev-vdW-DF2": 1.16, "r²SCAN+rVV10": 1.18, "optB88-vdW": 1.0, "RPBE": 2.25, "range": "1.25 eV, 89% of their mean size (0.18 eV without RPBE)", "signs": "agree"}, "clean": {"rev-vdW-DF2": 1.11, "r²SCAN+rVV10": 1.13, "optB88-vdW": 0.99, "RPBE": 2.03}}, "rise_from_the_clean_face_eV": {"rev-vdW-DF2": 0.05, "r²SCAN+rVV10": 0.05, "optB88-vdW": 0.01, "RPBE": 0.22, "range": "0.21 eV, of values near zero (0.04 eV without RPBE)", "signs": "too near zero to tell"}, "in_rev-vdW-DF2": {"bonded": "O to 1 Ir (×2)", "bonded_on_the_clean_face": "O to 1 Ir (×2)", "bonds_to_the_slab_Å": {"O1–Ir(s)": [2.16], "O4–Ir(s)": [2.14]}, "own_bonds_Å": {"O1–C2": 1.26, "C2–H3": 1.11, "C2–O4": 1.27}, "bader_charge_e": -0.57, "bader_charges_e": {"O1": -1.1, "C2": 1.57, "H3": 0.06, "O4": -1.09}, "work_function_eV": {"the_layer_alone": 4.01, "with_it": 3.87}, "wavenumbers_cm-1": "112 153 161 284 337 347 756 946 1292 1327 1511 2922", "to_the_nearest_spectators_Å": ["O1–H(l) 2.11", "O4–H(l) 2.48", "O4–H(l) 2.79"], "structure_Å": "O1 0.00 0.00 2.00; C2 -0.63 0.95 2.54; H3 -0.67 0.94 3.65; O4 -1.22 1.93 1.99; Ir(s) 0.13 -0.24 -0.14; Ir(s) -1.25 2.11 -0.14; H(l) 0.37 -2.03 2.46; H(l) 0.90 3.18 2.36; H(l) -3.97 2.15 2.43"}, "notes": ["Some of the clean face's values are from a cell of another width."], "run_times": ["a search for a fragment's layers with the learned potential PET-MAD (241 atoms): 2,875 s on 16 vCPUs (AMD EPYC).", "anneals by molecular dynamics, and relaxations with a learned potential, and not DFT (189 atoms): 151 s on one shared H100.", "relaxations with a learned potential, and not DFT, 2 runs (189 to 193 atoms): 2 s each on one shared H100.", "rev-vdW-DF2 relaxation of a slab in our DFT code, 8 runs (189 to 193 atoms): 233 to 534 s each on 16 vCPUs (AMD EPYC, Intel Xeon).", "a run of our DFT code that needed more memory, 3 runs (189 to 193 atoms): 253 to 425 s each on 16 vCPUs (AMD EPYC).", "rev-vdW-DF2 single point on a slab in our DFT code, with a search for lower electronic states, 3 runs (189 to 193 atoms): 839 to 1,231 s each on 32 vCPUs (AMD EPYC).", "a search for a fragment's poses with the learned potential PET-MAD (154 atoms): 1,122 s on 16 vCPUs (Intel Xeon).", "a search for a fragment's poses among spectators with the learned potential PET-MAD (193 atoms): 808 s on 16 vCPUs (AMD EPYC).", "r²SCAN+rVV10 single point on a slab in our DFT code, with a search for lower electronic states, 2 runs (189 to 193 atoms): 792 to 1,236 s each on 16 vCPUs (AMD EPYC, Intel Xeon).", "optB88-vdW single point on a slab in our DFT code, with a search for lower electronic states, 2 runs (189 to 193 atoms): 238 to 275 s each on 16 vCPUs (AMD EPYC).", "RPBE single point on a slab in our DFT code, with a search for lower electronic states, 2 runs (189 to 193 atoms): 248 to 256 s each on 16 vCPUs (AMD EPYC).", "rev-vdW-DF2 single point on a slab in our DFT code, with a search for lower electronic states (189 atoms): 169 s on 16 vCPUs (AMD EPYC).", "rev-vdW-DF2 force constants of an adsorbate by finite differences in our DFT code (193 atoms): 1,454 s on 16 vCPUs (AMD EPYC)."]}